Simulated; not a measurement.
{"formula": "Hf4GeC2Bi", "space_group": "P-6m2", "property": "plasma frequency and Fermi velocity", "method": {"name": "r²SCAN", "program": "The DFT code and BoltzTraP2 26.3.1", "known_error": "In our tests on 28 metals, its plasma frequencies missed the measured ones by 13% in the median and were mostly too high, most of all in the magnets Fe and FeSn, at 1.7 and 2.6 times the measured."}, "notes": ["BoltzTraP2 interpolated the bands from 300 irreducible k-points. The sums over the Fermi surface are at 300 K, without spin–orbit coupling. The plasma frequency is Drude's, unscreened. All electrons are taken to have one mean free path λ, which isn't calculated. Correlations that make electrons heavier are left out."], "values": {"plasma_frequency_eV": 5.45, "rms_fermi_velocity_1e5_m_per_s": 6.98, "resistivity_times_mean_free_path_1e-16_ohm_m2": 12.0, "lowest_plasma_frequency_eV": 2.64, "highest_plasma_frequency_eV": 6.41, "resistivity_times_mean_free_path_along_best_axis_1e-16_ohm_m2": 8.75, "resistivity_times_mean_free_path_along_worst_axis_1e-16_ohm_m2": 49.1}, "structure": {"cell": {"a": 3.364, "c": 13.862}, "sites": [["Hf", "2g", 0, 0, 0.3253], ["Hf", "2h", "1/3", "2/3", 0.1505], ["Ge", "1a", 0, 0, 0], ["C", "2i", "2/3", "1/3", 0.2393], ["Bi", "1d", "1/3", "2/3", 0.5]], "relaxed_in": "r²SCAN", "starting_structure": "a calculated one from the Open Quantum Materials Database"}, "ground_state": {"method": "r²SCAN", "program": "dft", "energy_above_hull_meV_per_atom": 90, "magnetic_order": "none"}, "notes_on_the_results": {"notes": ["The plasma frequency is 6.41 eV in the ab plane and 2.64 along c, with a root mean square of 5.45. On their own k-mesh, these sums have 0.40 states per eV and atom at the Fermi level.", "The resistivity times λ is 8.75 × 10⁻¹⁶ Ω m² in the ab plane and 49.1 along c, with a harmonic mean of 12.0."]}, "run_times": {"this_property": ["r²SCAN single point with band energies, 2 runs (8 atoms, 432 k-points): 24 s (bands at 72 k-points) and 37 s (bands at 126 k-points) on 4 vCPUs (AMD EPYC).", "r²SCAN single point with band energies, 3 runs (8 atoms, 432 k-points): from 17 s (bands at 300 k-points) to 26 s (bands at 320 k-points) on 16 vCPUs, summing to 65 s.", "BoltzTraP2, band interpolation and Boltzmann transport, 3 runs (8 atoms, 7 bands): from 7 s (72 irreducible k-points) to 10 s (300 irreducible k-points) on 4 vCPUs (AMD EPYC), summing to 25 s.", "Together these used 23 vCPU-minutes."]}}